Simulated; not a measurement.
{"formula": "Ba2Ta3WO12", "space_group": "R-3m", "property": "a calculation that gave no result", "of": {"calculation": "magnetocrystalline anisotropy", "settings": {"functional": "r2SCAN", "self-consistent": false}}, "method": {"name": "magnetocrystalline anisotropy, for the crystal as relaxed in r²SCAN+U (U = 3 eV on W)", "program": "dft"}, "notes": ["The remaining notes are on the crystal's structure and ground state.", "The gap in r²SCAN+U may be too narrow, but a U on Mo or W can also open a gap in a crystal that is really a metal.", "The magnetic orders were compared without spin–orbit coupling, which is strong on W, and can change which is lowest.", "r²SCAN+U can choose the wrong magnetic order, or give one to a crystal that really has none.", "A U can give moments to a compound with one d electron that really has none, as it does the metal SrVO₃, and VO₂, whose ions really pair."], "caution": "The crystal's structure or ground state is in some doubt; see the notes after the results.", "structure": {"cell": {"a": 7.41, "c": 17.745}, "sites": [["Ba", "6c", 0, 0, 0.3284], ["Ta", "9d", 0.5, 0, 0.5], ["W", "3a", 0, 0, 0], ["O", "18h", 0.1229, 0.8771, 0.193], ["O", "18h", 0.1297, 0.8703, 0.9414]], "relaxed_in": "r²SCAN+U (U = 3 eV on W)", "starting_structure": "a calculated one from the Alexandria database"}, "ground_state": {"method": "r²SCAN+U", "program": "dft", "energy_above_hull_meV_per_atom": 107, "magnetic_order": "antiferromagnetic"}, "notes_on_the_results": {"notes": ["The anisotropy is not settled, since the spins' response to spin–orbit coupling could not be solved in second variation. Self-consistent runs, which don't need that response, weren't made.", "The remaining notes are on the crystal's structure and ground state.", "The spins lie 7.3 Å or more apart and hardly couple, so they would be paramagnetic at all but the lowest temperatures.", "The ground state's band edges weren't searched for again with spin–orbit coupling, so its gap with that may be too wide."]}, "run_times": {"this_calculation": ["r²SCAN single point with force-theorem magnetic anisotropy, stopped by an error (36 atoms, 25 k-points, spin-polarised): 54 s on 16 vCPUs (AMD EPYC).", "r²SCAN single point, 2 runs (36 atoms, spin-polarised): 20 s (25 k-points) and 27 s (32 k-points) on 16 vCPUs (AMD EPYC).", "pymatgen, Ewald sums of magnetic dipoles: 1 s on 4 vCPUs (Intel Xeon).", "Together these used 27 vCPU-minutes."]}}